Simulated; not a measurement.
{"formula": "Ba2SrB2S6", "space_group": "C2/m", "property": "orbital make-up of the electronic states", "method": {"name": "r²SCAN+rVV10, with Löwdin's projections of the states", "program": "our DFT code", "known_error": "In our tests on 61 crystals, our DFT code and VASP agreed within 0.05 eV on a centre and 1 point on a share nine times in ten, but another choice of orbitals often changes a share by 10 to 60% of itself, and typically moves a centre by 0.1 eV, or by 0.3 for an early metal's d and 0.7 for a metal's p."}, "notes": ["Our DFT code projects the states on free atoms' orbitals, made orthogonal by Löwdin's method, and our own script averages over energy, so counts and shares are approximate.", "A shell's centre is the mean energy of the middle 80% of its filled states, over all its element's atoms, and its marks are the means around their 10% and 90% points. Its count includes its share of the bonds, so a formally empty shell has one too.", "Energies are from the valence-band top, and states are counted down to −17 eV. A shell may have gaps between its marks, so its centre is a mean and needn't be a level. Weight in a distant band can pull a mark far out, and the centre too.", "The shares of the highest filled and the lowest empty state are means over any states that are degenerate with them. Those within 0.3 eV can differ, since a flatter band nearby can outweigh that state.", "The rest of the states lies in shells that aren't named, such as most elements' outer s, or in no orbital, as between the atoms. Most metals' empty p shells aren't projected on, so their neighbours' counts and shares take in part of that weight.", "The empty d shells of Ba and Sr are projected on for the shares, and not for the counts.", "The d shells of Ba and Sr are wide enough to take in part of the neighbours' states, so their weight in the filled states can be too high.", "These states are calculated without spin–orbit coupling, which would split Ba 5p.", "The remaining notes are on the crystal's structure and ground state.", "The gap in r²SCAN+rVV10 is typically 20 to 30% too narrow, by our tests."], "structure": {"cell": {"a": 11.586, "b": 6.607, "c": 8.143, "beta": 118.77}, "sites": [["Ba", "4i", 0.2062, 0, 0.703], ["Sr", "2a", 0, 0, 0], ["B", "4i", 0.4599, 0, 0.2601], ["S", "4i", 0.2818, 0, 0.1521], ["S", "8j", 0.0513, 0.2636, 0.3135]], "relaxed_in": "r²SCAN+rVV10", "starting_structure": "a calculated one from the Alexandria database"}, "values": {"filled_shells": {"Ba 5p": {"electrons_per_atom": 6.0, "centre_eV": -12.3, "lower_mark_eV": -12.9, "upper_mark_eV": -11.7}, "B 2p": {"electrons_per_atom": 2.3, "centre_eV": null, "lower_mark_eV": null, "upper_mark_eV": -2.8}, "S 3p": {"electrons_per_atom": 4.9, "centre_eV": -2.13, "lower_mark_eV": -5.0, "upper_mark_eV": -0.6}}, "shares_within_0.3_eV_of_the_valence_band_top_percent": {"S 3p": 93, "Ba 5d": 4, "Sr 4d": 1, "the rest": 2}, "shares_within_0.3_eV_of_the_conduction_band_bottom_percent": {"B 2p": 37, "Ba 5d": 29, "S 3p": 14, "Sr 4d": 10, "the rest": 11}, "shares_of_the_highest_filled_state_percent": {"S 3p": 98, "Ba 5d": 1, "the rest": 2}, "shares_of_the_lowest_empty_state_percent": {"Ba 5d": 47, "B 2p": 17, "Sr 4d": 13, "S 3p": 11, "the rest": 11}}, "ground_state": {"method": "r²SCAN+rVV10", "program": "our DFT code", "energy_above_hull_meV_per_atom": 43, "magnetic_order": "none"}, "notes_on_the_results": {"notes": ["Part of B 2p lies far down, among the s bands, which pull its lower mark down to −12.5 eV, and can pull its centre too, which comes out at −6.40 eV, so neither is given as a value.", "The highest energy at which Ba 5p holds most of the states is −12.11 eV, with no empty range between that and the next filled states."]}, "run_times": {"this_property": ["Our DFT code, r²SCAN+rVV10 single point with density of states, 2 runs (11 atoms, 5×5×5 k-mesh, 10×10×10 k-mesh for the density of states): 35 to 38 s each on 16 vCPUs (AMD EPYC).", "Of these, the runs added for the analysis of the shells (methods run: r²SCAN+rVV10) used 10 vCPU-minutes.", "Of these, the runs added for the analysis of the band edges (methods run: r²SCAN+rVV10) used 9.3 vCPU-minutes.", "A calculation may also rest on runs that weren't added for it."]}}